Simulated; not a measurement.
{"formula": "Pd7PtAg4", "space_group": "P-1", "property": "orbital make-up of the electronic states", "method": {"name": "r²SCAN, with Löwdin's projections of the states", "program": "our DFT code", "known_error": "In our tests on 61 crystals, our DFT code and VASP agreed within 0.05 eV on a centre and 1 point on a share nine times in ten, but another choice of orbitals often changes a share by 10 to 60% of itself, and typically moves a centre by 0.1 eV, or by 0.3 for an early metal's d and 0.7 for a metal's p."}, "notes": ["Our DFT code projects the states on free atoms' orbitals, made orthogonal by Löwdin's method, and our own script averages over energy, so counts and shares are approximate.", "A shell's centre is the mean energy of the middle 80% of its filled states, over all its element's atoms, and its marks are the means around their 10% and 90% points. Its count includes its share of the bonds, so a formally empty shell has one too.", "Energies are from the Fermi level, and states are counted down to −12 eV. A shell may have gaps between its marks, so its centre is a mean and needn't be a level. Weight in a distant band can pull a mark far out, and the centre too.", "Densities of states are of both spins, and are converged to about 5%, except beside narrow peaks and in dips. Those at the Fermi level are averaged over about 0.1 eV, so beside a steep edge they take in its tail.", "The rest of the states lies in shells that aren't named, such as most elements' outer s, or in no orbital, as between the atoms. Most metals' empty p shells aren't projected on, so their neighbours' counts and shares take in part of that weight.", "These states are calculated without spin–orbit coupling, which would split Pt 5d."], "structure": {"cell": {"a": 4.838, "b": 5.592, "c": 7.132, "alpha": 90.04, "beta": 102.98, "gamma": 90.02}, "sites": [["Pd", "1a", 0, 0, 0], ["Pd", "2i", 0.2151, 0.4988, 0.6675], ["Pd", "2i", 0.2763, 0.2573, 0.3293], ["Pd", "2i", 0.4984, 0.2543, 0.0021], ["Pt", "1c", 0, 0.5, 0], ["Ag", "2i", 0.2236, 0.9983, 0.6683], ["Ag", "2i", 0.283, 0.7514, 0.3341]], "relaxed_in": "r²SCAN", "starting_structure": "a calculated one from the Alexandria database"}, "values": {"filled_shells": {"Pd 4d": {"electrons_per_atom": 9.4, "centre_eV": -2.16, "lower_mark_eV": -4.5, "upper_mark_eV": -0.4}, "Pt 5d": {"electrons_per_atom": 9.0, "centre_eV": -2.64, "lower_mark_eV": -4.8, "upper_mark_eV": -0.4}, "Ag 4d": {"electrons_per_atom": 9.8, "centre_eV": -4.19, "lower_mark_eV": -5.4, "upper_mark_eV": -2.0}}, "states_at_the_fermi_level_per_eV_per_atom": 0.95, "mean_states_per_eV_per_atom_in_ranges_from_the_fermi_level": {"−1.5 to 0 eV": 1.65, "−0.3 to 0 eV": 1.45, "0 to 0.3 eV": 0.58, "0 to 1.5 eV": 0.32}, "shares_at_the_fermi_level_percent": {"Pd 4d": 71, "Pt 5d": 17, "Ag 4d": 3, "the rest": 9}, "states_at_the_fermi_level_per_eV_per_atom_of_its_element": {"Pd 4d": 1.16, "Pt 5d": 1.87, "Ag 4d": 0.089}}, "ground_state": {"method": "r²SCAN", "program": "our DFT code", "energy_above_hull_meV_per_atom": 29, "magnetic_order": "none"}, "notes_on_the_results": {"notes": ["Within 1.5 eV of the Fermi level the density of states, per eV and atom and averaged over about 0.1 eV, is highest (1.93) at −0.35 eV. Within 1.5 eV of the Fermi level it is lowest (0.23) at +1.20 eV."]}, "run_times": {"this_property": ["Our DFT code, r²SCAN single point with density of states (12 atoms, 280 k-points, 1,680-point k-mesh for the density of states): 1.8 min on 16 vCPUs (AMD EPYC)."]}}